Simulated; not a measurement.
{"formula": "YCuSnTe3", "space_group": "P2_1/m", "property": "spin–orbit splittings at the band edges", "method": {"name": "r²SCAN with spin–orbit coupling", "program": "dft", "known_error": "In our tests on 11 semiconductors with no atom heavier than tellurium, r²SCAN's split-off energies were typically 5% under the measured ones (in Carrier and Wei, arXiv:cond-mat/0403409), while its gaps are usually too narrow, and its spin splittings have had only one test against measurement (Sakano et al., arXiv:1205.3005)."}, "notes": ["The bands, and so the gap, were made self-consistent with spin–orbit coupling, with no atom moved.", "The crystal has an inversion, which with time reversal keeps every level twofold, so no band's spins are split.", "Coordinates of k are in the reciprocal axes of the conventional cell.", "The remaining notes are on the crystal's structure and ground state.", "r²SCAN+rVV10 puts Cu's and Ag's filled d levels too high, so such a compound's gap is typically 0.6 to 1.1 eV too narrow, and can close."], "structure": {"cell": {"a": 8.991, "b": 4.229, "c": 9.496, "beta": 104.17}, "sites": [["Y", "2e", 0.1744, 0.25, 0.169], ["Cu", "2e", 0.5739, 0.25, 0.5733], ["Sn", "2e", 0.684, 0.25, 0.2384], ["Te", "2e", 0.0722, 0.25, 0.8327], ["Te", "2e", 0.2722, 0.25, 0.4954], ["Te", "2e", 0.5921, 0.25, 0.8628]], "relaxed_in": "r²SCAN+rVV10", "starting_structure": "a calculated one from the Alexandria database"}, "values": {"r²SCAN_gap_without_the_coupling_eV": 0.72, "r²SCAN_gap_with_the_coupling_eV": 0.64, "valence_top_at": "near k = (0.4, 0.06, −0.47)", "conduction_bottom_at": "zone-boundary point k = (0, 0.5, 0)", "valence_spin_splitting_meV": 0, "valence_spin_splitting_coefficient_α_eV_Å": 0, "conduction_spin_splitting_meV": 0, "conduction_spin_splitting_coefficient_α_eV_Å": 0}, "ground_state": {"method": "r²SCAN+rVV10", "program": "dft", "energy_above_hull_meV_per_atom": 63, "magnetic_order": "none"}, "notes_on_the_results": {"notes": ["Without the coupling, neither edge is a threefold level that lies clear of the other bands, so no split-off energy is given."]}, "run_times": {"this_property": ["r²SCAN single point, 2 runs (12 atoms): 8 s (24 k-points) and 24 s (120 k-points) on 4 vCPUs (Intel Xeon).", "r²SCAN single point with band energies, 2 runs (12 atoms, 72 k-points): 17 s (bands at 64 k-points) and 30 s (bands at 136 k-points) on 16 vCPUs (Intel Xeon).", "r²SCAN single point with band energies, 2 runs (12 atoms, 72 k-points, bands at 20 k-points): 22 to 26 s each on 4 vCPUs (Intel Xeon).", "r²SCAN+SOC single point with band energies (12 atoms, 48 k-points, with a search for the band edges over many further k-points): 39 s on 16 vCPUs (Intel Xeon).", "Together these used 28 vCPU-minutes."]}}